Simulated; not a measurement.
{"formula": "Sc4Ru3Ir", "space_group": "I4/mmm", "property": "Mössbauer parameters", "of": {"nucleus": "99Ru"}, "method": {"name": "r²SCAN", "program": "dft", "known_error": "In our tests its isomer shifts missed 11 measured ones by 0.06 mm/s on average, of a range of 1.9."}, "notes": ["The parameters are for atoms at rest. Velocities are for the γ ray of 89.4 keV. The coupling is eQVzz, for the excited level's tabulated quadrupole moment Q of +231 mb (Stone, IAEA, INDC(NDS)-0833, 2021). A site's number counts its element's sites in the structure's order.", "The isomer shift is against Ru metal, from the density at the nucleus by a straight line that is fitted to the measured shifts of 11 sites. Four of those are complex ions, which we calculated in salts of our own choice. We haven't compared this nucleus's calculated couplings with measured ones.", "Spin–orbit coupling is left out, which can move the gradients at and beside Ir. In our tests it moved some heavy elements' by next to nothing, and Bi's in Bi₂Se₃ by over half."], "values": {"sites": {"Ru1": {"isomer_shift_mm_per_s": -0.2, "quadrupole_coupling_mm_per_s": -0.12, "Vzz_1e21_V_per_m2": -1.6, "asymmetry": 0, "Vzz_axis": "along c"}, "Ru2": {"isomer_shift_mm_per_s": -0.12, "quadrupole_coupling_mm_per_s": 0.05, "Vzz_1e21_V_per_m2": 0.62, "asymmetry": 0, "Vzz_axis": "along c"}}, "mean_isomer_shift_mm_per_s": -0.15}, "structure": {"cell": {"a": 4.517, "c": 12.799}, "sites": [["Sc", "8g", 0, 0.5, 0.126], ["Ru", "2a", 0, 0, 0], ["Ru", "4e", 0, 0, 0.2497], ["Ir", "2b", 0, 0, 0.5]], "relaxed_in": "r²SCAN", "starting_structure": "a calculated one from the Alexandria database"}, "ground_state": {"method": "r²SCAN", "program": "dft", "energy_above_hull_meV_per_atom": 0, "magnetic_order": "none"}, "notes_on_the_results": {"notes": ["At Ru1, a coarser mesh of k-points changes the quadrupole coupling by 0.01 mm/s.", "At Ru2, a coarser mesh of k-points changes the quadrupole coupling by 0.01 mm/s.", "By Löwdin's projections, Ru1's d orbitals hold 7.61 electrons, and dxy + dx²−y² − (dxz + dyz)/2 − dz² is −0.03, with z along the axis of Vzz; Ru2's d orbitals hold 7.63 electrons, and dxy + dx²−y² − (dxz + dyz)/2 − dz² is +0.01, with z along the axis of Vzz. These counts move charge from anions to cations, so they compare only between sites with like neighbours, and to about 0.03 electron. A positive imbalance makes Vzz more positive, but uneven p orbitals, which aren't counted, often outweigh it."]}, "run_times": {"this_property": ["r²SCAN single point with electric field gradients (8 atoms, 3,087 k-points): 12 s on 16 vCPUs (AMD EPYC).", "r²SCAN single point with electric field gradients (8 atoms, 1,600 k-points): 23 s on 4 vCPUs (AMD EPYC).", "r²SCAN single point (8 atoms, 800 k-points): 21 s on 4 vCPUs (AMD EPYC).", "Together these used 6.1 vCPU-minutes."]}}